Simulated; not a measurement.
{"formula": "LaPd3As2", "space_group": "C2/m", "property": "electric field gradients and quadrupole couplings", "method": {"name": "r²SCAN", "program": "dft", "known_error": "In our tests on 74 crystals, 83 quadrupole couplings of various elements lay typically 10% from the measured ones, and within 25% four times in five, though small ones can be far off."}, "notes": ["The gradients are for atoms at rest. Vzz is the tensor's principal value of largest size. A coupling is the size of eQVzz/h, for the isotope's tabulated quadrupole moment Q (Stone, IAEA, INDC(NDS)-0833, 2021). A site's number counts its element's sites in the structure's order."], "caution": "Some of these results are doubtful; see the notes after them.", "values": {"sites": {"La1": {"Vzz_1e21_V_per_m2": -6.05, "asymmetry": 0.52, "isotope": "139La", "quadrupole_coupling_size_MHz": 30.1, "highest_NQR_line_MHz": 6.27}, "La2": {"Vzz_1e21_V_per_m2": 3.29, "asymmetry": 0.39, "isotope": "139La", "quadrupole_coupling_size_MHz": 16.4, "highest_NQR_line_MHz": 3.45}, "Pd1": {"Vzz_1e21_V_per_m2": null}, "Pd2": {"Vzz_1e21_V_per_m2": null}, "Pd3": {"Vzz_1e21_V_per_m2": null}, "Pd4": {"Vzz_1e21_V_per_m2": null}, "Pd5": {"Vzz_1e21_V_per_m2": null}, "As1": {"Vzz_1e21_V_per_m2": -9.06, "asymmetry": 0.38, "Vzz_axis": "at 62° to its shortest bond (to Pd)", "isotope": "75As", "quadrupole_coupling_size_MHz": 68.1, "highest_NQR_line_MHz": 34.9}, "As2": {"Vzz_1e21_V_per_m2": -3.73, "asymmetry": 0.03, "Vzz_axis": "at 85° to its shortest bond (to Pd)", "isotope": "75As", "quadrupole_coupling_size_MHz": 28.1, "highest_NQR_line_MHz": 14.0}, "As3": {"Vzz_1e21_V_per_m2": 9.84, "asymmetry": 0.04, "Vzz_axis": "towards a neighbouring Pd", "isotope": "75As", "quadrupole_coupling_size_MHz": 74.0, "highest_NQR_line_MHz": 37.0}}}, "structure": {"cell": {"a": 16.834, "b": 4.169, "c": 10.07, "beta": 108.04}, "sites": [["La", "2a", 0, 0, 0], ["La", "4i", 0.1556, 0, 0.7032], ["Pd", "2d", 0, 0.5, 0.5], ["Pd", "4i", 0.0466, 0, 0.3364], ["Pd", "4i", 0.2218, 0, 0.3919], ["Pd", "4i", 0.325, 0, 0.0342], ["Pd", "4i", 0.3722, 0, 0.7955], ["As", "4i", 0.2005, 0, 0.1264], ["As", "4i", 0.3638, 0, 0.5474], ["As", "4i", 0.4651, 0, 0.2197]], "relaxed_in": "r²SCAN", "starting_structure": "a calculated one from the Alexandria database"}, "ground_state": {"method": "r²SCAN", "program": "dft", "energy_above_hull_meV_per_atom": 0, "magnetic_order": "none"}, "notes_on_the_results": {"notes": ["In 10²¹ V/m², Vzz comes out as +5.2 (asymmetry 0.75) at Pd1, +3.7 (asymmetry 0.63) at Pd2, −1.27 (asymmetry 0.05) at Pd3, −1.28 (asymmetry 0.14) at Pd4 and +2.13 (asymmetry 0.69) at Pd5. That isn't given as a value, since it's what is left of large parts that cancel, on which our codes have disagreed.", "By Löwdin's projections, As1's p orbital along the axis of Vzz holds 1.30 electrons, and the two across it 1.21 each on average; As2's p orbital along the axis of Vzz holds 1.24 electrons, and the two across it 1.20 each on average; As3's p orbital along the axis of Vzz holds 1.16 electrons, and the two across it 1.29 each on average. These counts move charge from anions to cations, so they compare only between sites with like neighbours, and to about 0.03 electron. In our tests an imbalance of under 0.2 electron followed the gradient poorly.", "At La1 and La2, a coarser mesh of k-points may change the gradient by up to a quarter, or by 0.04 × 10²¹ V/m² where it is small."]}, "run_times": {"this_property": ["r²SCAN single point with electric field gradients, 2 runs (18 atoms): 42 s (288 k-points) and 66 s (600 k-points) on 16 vCPUs (Intel Xeon).", "r²SCAN single point (18 atoms, 288 k-points): 62 s on 16 vCPUs (Intel Xeon).", "Together these used 45 vCPU-minutes."]}}